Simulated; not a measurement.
{"formula": "Sn3GeO8", "space_group": "Immm", "property": "surface energy and band edges", "of": {"face": "(0 1 0)", "termination": "2 O, with Sn3GeO4 at 1.32 Å beneath it as cut"}, "method": {"name": "r²SCAN on a slab, with HSE06 for the band edges that are marked so", "program": "dft", "known_error": "In our tests on ten faces, ionisation energies were on average 0.4 eV off in HSE06 and 0.8 in r²SCAN, and up to 1.1 and 1.7 too low (MgO), and seven faces' affinities 0.3 and 0.4 eV off on average, and up to 0.9 and 1.2; the surface energy is untested."}, "notes": ["The band edges are the crystal's own, and leave out the face's states in the gap.", "The cut breaks 4.8 Ge–O (1.96 Å) and 4.8 Sn–O (2.00 Å) bonds per nm², for the two new faces together.", "The slab is bare and stoichiometric. A learned potential (PET-OMat) chose its cut and starting positions, from which r²SCAN relaxed it, with its middle held. A reconstruction may have been missed.", "The values leave out spin–orbit coupling.", "The remaining notes are on the crystal's structure and ground state.", "The gap of an oxide of Zn, Cd, In or tetravalent Sn in r²SCAN is often half the real one."], "caution": "Some of these results are doubtful; see the notes after them.", "structure": {"cell": {"a": 6.239, "b": 6.609, "c": 6.627}, "sites": [["Sn", "2a", 0, 0, 0], ["Sn", "4f", 0.2494, 0.5, 0], ["Ge", "2b", 0, 0.5, 0.5], ["O", "4g", 0, 0.3028, 0], ["O", "4h", 0, 0.2028, 0.5], ["O", "8m", 0.2675, 0, 0.1874]], "relaxed_in": "r²SCAN", "starting_structure": "an ordered model of a disordered alloy, made by putting other elements into a structure from the Materials Project or the Crystallography Open Database and relaxing it with the learned potential PET-OMat", "slab": {"atoms": 72, "thickness_A": 19.8, "surface_cell": {"a": 6.24, "b": 6.63, "gamma": 90.0}}}, "values": {"surface_energy_J_per_m2": 1.27, "ionisation_energy_eV": 8.23, "electron_affinity_eV": 6.46, "ionisation_energy_hse06_eV": 9.16, "electron_affinity_hse06_eV": 6.29, "gap_at_face_eV": 1.13, "filled_surface_states_above_valence_top_eV": 0.65, "tensile_surface_stress_averaged_over_directions_N_per_m": 0.8, "outer_atoms_move_out_from_slab_middle_A": {"O": {"least": -0.03, "greatest": 0.09}}}, "ground_state": {"method": "r²SCAN", "program": "dft", "energy_above_hull_meV_per_atom": 35, "magnetic_order": "none"}, "notes_on_the_results": {"notes": ["The surface stress isn't converged with thickness: a thinner slab gives 1.3 N/m."]}, "run_times": {"this_property": ["The learned potential PET-OMat, first guess at the structure, which DFT may not use (12 atoms): 9 s on 4 vCPUs (AMD EPYC).", "The learned potential PET-OMat, screening and relaxations of candidate slabs, 3 runs (at most 128 atoms): from 78 s (1 face) to 6.4 min (13 faces) on 16 vCPUs, summing to 10 min.", "r²SCAN relaxation in a fixed cell, 6 runs (9 k-points, cell with vacuum): from 15 s (48 atoms, 6 steps) to 29 s (72 atoms, 6 steps) on 16 vCPUs (AMD EPYC), summing to 2.0 min.", "r²SCAN single point, 6 runs (16 k-points, cell with vacuum): from 18 s (48 atoms) to 28 s (72 atoms) on 16 vCPUs (AMD EPYC), summing to 2.3 min.", "r²SCAN single point, 7 runs: from 7 s (12 atoms, 128 k-points) to 49 s (36 atoms, 16 k-points, cell with vacuum) on 4 vCPUs (AMD EPYC), summing to 2.5 min.", "r²SCAN single point with band energies, 3 runs (16 k-points, cell with vacuum): from 52 s to 55 s (both of those: 72 atoms, bands at 16 k-points) on 16 vCPUs (AMD EPYC), summing to 2.7 min.", "r²SCAN single point with band energies (12 atoms, 4×4×4 k-mesh, bands at 1 k-point): 6 s on 4 vCPUs (AMD EPYC).", "HSE06 single point (12 atoms, 4×4×4 k-mesh): 8 s on 16 vCPUs (AMD EPYC).", "HSE06 single point, 3 runs (cell with vacuum): from 3.5 min to 3.9 min (both of those: 48 atoms, 4 k-points) on 16 vCPUs (AMD EPYC), summing to 11 min.", "Together these used 7.8 vCPU-hours.", "These runs were for 3 cuts of its faces together."]}}